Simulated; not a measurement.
{"formula": "Co(PO4)(OH)", "space_group": "P-1", "property": "band gap", "method": {"name": "HSE06, without phonons or spin–orbit coupling", "program": "dft", "known_error": "In our tests on 44 magnetic insulators of 3d metals, HSE06 missed the measured gap, mostly an edge of absorption, by 0.7 eV on average, and was usually too wide."}, "notes": ["Whether the gap is direct is judged in the zone of the magnetic cell, which is twice as large as the crystal's primitive cell and folds its bands.", "The remaining notes are on the crystal's structure and ground state.", "r²SCAN+U can choose the wrong magnetic order, or give one to a crystal that really has none."], "structure": {"cell": {"a": 5.043, "b": 5.053, "c": 6.849, "alpha": 106.26, "beta": 107.28, "gamma": 101.13}, "sites": [["Co", "1a", 0, 0, 0], ["Co", "1b", 0, 0, 0.5], ["H", "2i", 0.3181, 0.9455, 0.3072], ["P", "2i", 0.3169, 0.6724, 0.758], ["O", "2i", 0.0824, 0.6753, 0.8581], ["O", "2i", 0.1061, 0.9132, 0.252], ["O", "2i", 0.2557, 0.3629, 0.5995], ["O", "2i", 0.3144, 0.8791, 0.6266], ["O", "2i", 0.3783, 0.2359, 0.0685]], "relaxed_in": "r²SCAN+U (U = 2.3 eV on Co)", "starting_structure": "a calculated one from the Alexandria database"}, "values": {"band_gap_eV": 2.04, "gap_type": "indirect", "least_direct_gap_eV": 2.1, "sizes_of_the_largest_moments_within_atomic_spheres_μB": {"Co": 0.96}}, "ground_state": {"method": "r²SCAN+U", "program": "dft", "energy_above_hull_meV_per_atom": 127, "band_gap_eV": 0.98, "magnetic_order": "antiferromagnetic"}, "run_times": {"this_property": ["HSE06 single point with band energies (32 atoms, 24 k-points, bands at 4 k-points, spin-polarised): 1.7 min on 16 vCPUs (Intel Xeon)."]}}